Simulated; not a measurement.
{"formula": "Ca3Er2PuN6", "space_group": "C2/m", "property": "refractive index and optical absorption", "method": {"name": "r²SCAN by independent particles, moved to HSE06's gap, without excitons, local fields, phonons or spin–orbit coupling", "program": "our DFT code", "known_error": "We have no test on magnets or with 4f electrons held in the core, and in our tests on 54 other crystals with direct gaps over 1.2 eV, it missed the refractive index measured below the gap by 3% on average."}, "notes": ["Spin–orbit coupling, which is left out, splits a partly filled f shell, and may change the gap and this spectrum markedly.", "The onsets share the error of HSE06's gap. We have no test on such magnets, and in our tests on four magnetic dioxides of actinides HSE06 missed the measured gap by 0.3 eV on average.", "Coordinates of k are in the reciprocal axes of the conventional cell.", "The remaining notes are on the crystal's structure and ground state.", "Er is calculated as trivalent, with its 4f electrons held in the core, so their moment and levels are left out. Its PAW file is pslibrary's, regenerated with an added f projector that was set by agreement with VASP.", "A partly filled 5f shell has several states in r²SCAN, and a calculation can end in one that is up to 0.1 eV per atom above the lowest, with another gap and another ranking of the magnetic orders.", "r²SCAN puts the filled 5f levels of plutonium too high and the empty ones too low, so the real gap may be much wider than r²SCAN's. Spin–orbit coupling, which is left out, splits the 5f bands of plutonium, and may change the band gap markedly.", "r²SCAN can choose the wrong magnetic order, or give one to a crystal that really has none."], "caution": "The crystal's structure or ground state is in some doubt; see the notes after the results.", "structure": {"cell": {"a": 5.909, "b": 10.296, "c": 5.992, "beta": 109.13}, "sites": [["Ca", "2a", 0, 0, 0], ["Ca", "4g", 0, 0.3315, 0], ["Er", "4h", 0, 0.1684, 0.5], ["Pu", "2d", 0, 0.5, 0.5], ["N", "4i", 0.2673, 0, 0.7115], ["N", "8j", 0.2315, 0.3427, 0.7225]], "relaxed_in": "r²SCAN", "starting_structure": "a calculated one from the Alexandria database"}, "values": {"refractive_index_at_long_wavelengths": 2.67, "electronic_permittivity": 7.16, "refractive_index_at_589_nm": 2.87, "refractive_index_at_589_nm_by_polarisation": {"nearly perpendicular to the ab plane": 2.66, "along b": 2.89, "at 5° from a": 3.05}, "birefringence_at_long_wavelengths": 0.24, "birefringence_at_589_nm": 0.396, "abbe_number": null, "onset_of_direct_absorption_at_1_per_μm_eV": 1.79, "onset_above_band_gap_eV": 0.29, "onset_of_direct_absorption_at_10_per_μm_eV": 2.7, "direct_absorption_at_589_nm_per_μm": 4.6, "efficiency_of_an_ideal_solar_cell_0.5_μm_thick_by_direct_absorption_percent": 21.5}, "ground_state": {"method": "r²SCAN", "program": "our DFT code", "energy_above_hull_meV_per_atom": 2, "magnetic_order_without_4f_moments": "ferromagnetic", "kind_of_order_is_decided_in_this_method": false}, "notes_on_the_results": {"notes": ["Every transition is moved up by 1.15 eV, which makes the least direct gap 1.76 eV, as in HSE06. The band gap in HSE06 is 1.50 eV, and without phonons nothing is absorbed between the two.", "The transition across r²SCAN's least direct gap, at a point near k = (0.67, 0, −0.22), is forbidden or nearly so: its Kane energy 2|p|²/m is under 0.01 eV. The first transition at that point whose mean Kane energy is 1 eV or more lies 2.60 eV higher.", "The polarisations' onsets lie close together: their spread, from where one reaches 1 per μm to where all do, is 0.06 eV.", "Up to 9 eV, the mean ε₂, smoothed by 0.1 eV, has peaks of 1.9 at 2.0 eV, 3.4 at 2.8 eV, 7.4 at 3.7 eV and 8.1 at 4.9 eV.", "Light of 589 nm lies above the direct gap, so the index there is the real part of a complex one, which we haven't tested and which can change fast with the wavelength. The mean index doesn't rise from 656 nm to 486, where it is 3.07 and 3.07, so it has no Abbe number.", "Sunlight (AM1.5G) offers 29.0 mA/cm² above the band gap of 1.50 eV, of which a film 500 nm thick on a mirror, with no reflection at its front, absorbs 19.6 by direct transitions. With only the radiative loss of a perfect absorber with that gap, a film's efficiency would be 21.5%. That is as uncertain as the absorption near the edge.", "The shift exceeds the gap that it corrects, so the strength of the absorption near the edge is uncertain. Where that absorption is strong, the index is uncertain too, even at long wavelengths. In a magnet one shift for all transitions is crude, and those within an ion's own shell, which colour many such crystals, are missing. With Pu, spin–orbit coupling could lower the edge by anything from almost nothing to about 1.2 eV, and no value from this spectrum is corrected for that. If p, d or f levels of Pu form a band edge, spin–orbit coupling mixes them, which can brighten a weak or forbidden transition, though not one that parity forbids. The 4f electrons of Er are held in the core, so every transition from or to them is missing, and the real crystal can absorb light below these onsets. r²SCAN misplaces the f levels of Pu, so the transitions from or to them are unreliable.", "The remaining notes are on the crystal's structure and ground state.", "The ground state's moments on plutonium are the spins alone, without the orbital moments that spin–orbit coupling brings. The real moments on plutonium, and their order, may be quite different, or they may vanish.", "The magnetic order is undecided, since the lowest states are too close to rank with confidence.", "The gap depends on the order: in r²SCAN and on the same k-points, another state, with opposed spins and no net moment, has a gap that is 0.10 eV wider.", "A further run in VASP shows that spin–orbit coupling may open, close or invert a gap in the ground state."]}, "run_times": {"this_property": ["Our DFT code, HSE06 single point with band energies (12 atoms, 36 k-points, bands at 8 k-points, spin-polarised): 6.1 min on 16 vCPUs (Intel Xeon).", "Our DFT code, PBEsol+U single point, 4 runs (12 atoms, 20 k-points, spin-polarised): 15 to 21 s each on 4 vCPUs (Intel Xeon), summing to 71 s.", "Our DFT code, PBEsol+U search for the lowest filling of the orbitals (12 atoms, 20 k-points, spin-polarised, light settings): 73 s on 4 vCPUs (Intel Xeon).", "Our DFT code, HSE06 single point (12 atoms, 36 k-points, spin-polarised): 1.7 min on 16 vCPUs (Intel Xeon).", "Our DFT code, r²SCAN single point with independent-particle optics, 2 runs (12 atoms, 240 k-points, spin-polarised): 85 s (1 k-point for the optics, 54 empty bands) and 6.3 min (75 empty bands, k·p interpolation between the k-points) on 16 vCPUs (Intel Xeon).", "Together these used 4.3 vCPU-hours."]}}